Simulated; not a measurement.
{"formula": "Nb2PtSe4S2", "space_group": "C2/m", "property": "relaxed structure and formation energy", "method": {"name": "r²SCAN+rVV10", "program": "dft", "known_error": "On layered crystals in our tests, it missed measured formation enthalpies by 0.08 eV per atom and volumes by 1.9% on average. Its competing phases and elements may have used any of our builds. Put on one zero, their energies agreed within 0.13 meV per atom in nine of ten, but about one magnetic run in fifty ended in another state."}, "notes": ["A learned potential took the relaxation's first steps, and DFT finished it. No distortion of lower symmetry was looked for, except any that an order of spins or orbitals brings, so the crystal may be unstable against one.", "The values with spin–orbit coupling rest on a further run, with no atom moved. All the others leave it out.", "The hull is built from a list of measured and predicted phases of these elements, in the same method. Most of those were relaxed by a learned potential and then loosely by DFT, which in a few left the potential's cell as it was.", "In our tests the cohesive energies of 22 transition metals missed by 0.4 eV per atom on average, and a compound carries its elements' errors in proportion.", "The states at the Fermi level are averaged over about 0.1 eV.", "A label such as Se1 counts that element's sites, in the structure's order.", "The formation energy is relative to fcc Pt, bcc Nb, trigonal Se and orthorhombic S₈.", "Our list of phases has no other structure of this formula, so none was compared."], "structure": {"cell": {"a": 12.566, "b": 3.359, "c": 10.301, "beta": 117.26}, "sites": [["Pt", "2a", 0, 0, 0], ["Nb", "4i", 0.3169, 0, 0.7035], ["Se", "4i", 0.0069, 0, 0.2419], ["Se", "4i", 0.2191, 0, 0.1268], ["S", "4i", 0.3311, 0, 0.4587]], "relaxed_in": "r²SCAN+rVV10", "before_relaxation": {"source": "a calculated one from the Open Quantum Materials Database", "space_group": "C2/m", "cell": {"a": 13.458, "b": 3.368, "c": 10.712, "beta": 120.45}, "sites": [["Pt", "2a", 0, 0, 0], ["Nb", "4i", 0.3195, 0, 0.7038], ["Se", "4i", 0.0106, 0, 0.2376], ["Se", "4i", 0.2137, 0, 0.1321], ["S", "4i", 0.3254, 0, 0.4627]]}}, "values": {"formation_energy_eV_per_atom": -0.869, "energy_above_hull_meV_per_atom": 30, "cohesive_energy_eV_per_atom": 4.94, "band_gap_eV": 0.0, "states_at_fermi_level_per_eV_per_atom": 0.16, "unenhanced_sommerfeld_coefficient_mJ_per_K2_per_mol_of_atoms": 0.38, "density_g_per_cm3": 6.54, "volume_Å3_per_atom": 21.47, "magnetic_order": "none", "formation_energy_with_spin_orbit_eV_per_atom": -0.863, "band_gap_with_spin_orbit_eV": 0.0, "states_at_fermi_level_with_spin_orbit_per_eV_per_atom": 0.16, "dimensions_of_bonding": 2, "is_polar": false, "nearest_neighbours_Å": {"Pt–Se": 2.45, "Nb–S": 2.5}, "neighbours": {"Pt": "4 Se at 2.45 Å [PtSe₄ square]", "Nb": "3 S (2 at 2.50 and 1 at 2.61 Å) and 4 Se (2 at 2.61 and 2 at 2.63 Å)", "Se1": "1 Pt at 2.45 Å and 2 Nb at 2.63 Å", "Se2": "1 Pt at 2.45 Å and 2 Nb at 2.61 Å", "S": "3 Nb (2 at 2.50 and 1 at 2.61 Å)"}, "shortest_distances_of_other_pairs_Å": {"Pt–Nb": 3.32, "Pt–Pt": 3.36, "Nb–Nb": 3.36}, "lowest_mixture_of_other_formulas": [{"formula": "Nb3S5", "space_group": "P1", "share_of_atoms": 0.356, "formation_energy_eV_per_atom": -1.335, "structure_is_from": "the Materials Project"}, {"formula": "PtSe2", "space_group": "P-3m1", "share_of_atoms": 0.311, "formation_energy_eV_per_atom": -0.443, "structure_is_from": "the Materials Project"}, {"formula": "PtNb8Se20", "space_group": "C2/m", "share_of_atoms": 0.215, "formation_energy_eV_per_atom": -0.894, "structure_is_from": "the Materials Project"}, {"formula": "NbSe3", "space_group": "P2_1/m", "share_of_atoms": 0.118, "formation_energy_eV_per_atom": -0.801, "structure_is_from": "the Materials Project"}], "energy_above_that_mixture_meV_per_atom": 30}, "notes_on_the_results": {"notes": ["Through its 4 Se, Pt shares edges with 4 Nb. Through its 4 Se and 3 S, Nb shares faces with 2 Nb, and edges with 2 Pt and 2 Nb.", "The strongest bonds, judged by their lengths, form layers, and the shortest contact between those is Se–Se at 3.48 Å.", "No lower state came from starting with parallel spins.", "Its electrons could fill whole bands, but these overlap the next by at least 0.70 eV."]}, "run_times": {"relaxation_and_ground_state": ["The learned potential PET-MAD, first guess at the structure, which DFT may not use (9 atoms): 15 s on 4 vCPUs (AMD EPYC).", "r²SCAN+rVV10 single point, 2 runs (9 atoms): 15 s (225 k-points, light settings) and 24 s (54 k-points, spin-polarised) on 4 vCPUs (Intel Xeon).", "r²SCAN+rVV10 single point, 2 runs (9 atoms, 225 k-points, spin-polarised, light settings): 7 to 13 s each on 16 vCPUs.", "r²SCAN+rVV10 relaxation, 3 runs (9 atoms): from 12 s (225 k-points, 5 steps) to 26 s (480 k-points, 5 steps) on 16 vCPUs, summing to 63 s.", "r²SCAN+rVV10 single point with band energies, 4 runs (9 atoms, 240 k-points): from 6 s (bands at 21 k-points) to 30 s (bands at 314 k-points) on 16 vCPUs, summing to 68 s.", "r²SCAN+rVV10 single point with density of states (9 atoms, 108 k-points, 864-point k-mesh for the density of states): 7 s on 16 vCPUs (Intel Xeon).", "r²SCAN+rVV10+SOC single point with density of states (9 atoms, 108 k-points, 864-point k-mesh for the density of states): 38 s on 16 vCPUs (Intel Xeon).", "Together these used 56 vCPU-minutes."]}}